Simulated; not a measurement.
{"formula": "Hf2Fe3Si4", "space_group": "Cmce", "property": "magnetocrystalline anisotropy and orbital moments", "method": {"name": "r²SCAN with spin–orbit coupling, in the projected form, by second variation, summed by tetrahedra, without the spins' canting", "program": "dft", "known_error": "On 20 ferromagnetic metals in our tests, given their measured structures and orders, it had the measured easy direction for 16 and the anisotropy constant within a factor of two for 10, but another order can reverse its sign. r²SCAN has no unique form for spins that can tilt. On 60 random magnets with small cells, in the DFT code but with smearing, older PAW data and coarser k-meshes, the spin–orbit part in its multicollinear form, which we trust less, differed from the projected form's by a median of 21%, and had the other sign for 6."}, "notes": ["The anisotropy is for 0 K, and includes the dipolar energy. We haven't tested the orbital moments against measurements.", "An element's sites are numbered as they come in the structure.", "The remaining notes are on the crystal's structure and ground state.", "r²SCAN puts the magnetic metals Cr, Fe and Co too low in energy beside many of their compounds, so one that has been made can seem unstable, most of all where that element is among its competing phases.", "r²SCAN can give a metal moments that are too large, or that the real one lacks, and can choose the wrong order."], "caution": "Some of these results are doubtful; see the notes after them.", "structure": {"cell": {"a": 5.115, "b": 13.976, "c": 6.754}, "sites": [["Hf", "8f", 0, 0.1029, 0.3981], ["Fe", "4a", 0, 0, 0], ["Fe", "8e", 0.25, 0.2671, 0.25], ["Si", "8e", 0.25, 0.4368, 0.25], ["Si", "8f", 0, 0.1724, 0.02]], "relaxed_in": "r²SCAN", "starting_structure": "a calculated one from the Alexandria database"}, "values": {"anisotropy_constant_MJ_per_m3": 0.052, "anisotropy_energy_meV_per_magnetic_atom": 0.013, "easy_axis": "a", "hard_axis": "b", "direction_is_clear_of_the_k_point_error": false, "spin_magnetisation_T": 0.39, "orbital_moments_μB": {"spins along a": {"Hf": -0.006, "Fe1": 0.029, "Fe2": 0.051}, "spins along c": {"Hf": -0.007, "Fe1": 0.059, "Fe2": 0.057}}}, "ground_state": {"method": "r²SCAN", "program": "dft", "energy_above_hull_meV_per_atom": 30, "magnetic_order": "ferromagnetic"}, "notes_on_the_results": {"notes": ["Spin–orbit coupling is added to the collinear state by second variation. In r²SCAN the spin moments within atomic spheres are Fe1 0.90, Fe2 1.74, Si2 −0.06 μB.", "The easiest direction comes out as a. Spins along c cost 0.0131 meV per magnetic atom more, and along b, the hardest, 0.2300. The barrier between the first two is K = 0.052 MJ/m³, to within about 0.038 from the k-points and how they are summed. K is too near its error, so which direction is easier isn't settled.", "In meV per magnetic atom, the energy along c less that along a is made of −0.0074 from spin–orbit coupling in second variation with smearing, +0.0094 from removing the smearing and +0.0111 from the dipolar fields between the atoms (without a sample's shape). Half the change in each element's spin–orbit energy is Hf +0.0709, Fe −0.0882, Si +0.0033. That splits what two elements cause together equally between them, and would add up to the first part if second order were exact. The shares leave out what removing the smearing adds, so they are at best a rough guide to which element causes the anisotropy.", "Orbital moments are means over a site's atoms, projected on orthogonalised (Löwdin) atomic orbitals, in second variation, and positive where parallel to the atom's spin.", "The anisotropy field 2|K|/M would be 0.336 T and the hardness 0.66, but no field, magnetic hardness or energy product is given as a value, since K's sign isn't settled.", "The elements' parts nearly cancel, so second variation may be far off a self-consistent result.", "The dipolar part is summed over the spin density of the run without spin–orbit coupling. It leaves out each atom's field on itself, taking an atom to be all the points that lie nearest to it. With touching spheres as the atoms, it would be +0.0100 meV per magnetic atom, in place of +0.0111.", "In its projected form, r²SCAN sees the spin density only along the direction that is being tested, so a tilt of the spins away from that direction has no exchange field. Symmetry lets the spins cant when they lie along some of these directions. The projected form leaves out the energy of that canting, which can exceed the whole anisotropy, and reverse its sign.", "The finest k-mesh has 1,296 points. The directions' energies are summed on it by tetrahedra, which have no smearing but converge more slowly with the k-mesh. The density, the spin and orbital moments and the elements' shares have a Gaussian smearing of 0.1 eV. The PAW data and the cutoff, of 561 eV, are the defaults of the DFT code."]}, "run_times": {"this_property": ["r²SCAN single point (18 atoms, 162 k-points, spin-polarised): 43 s on 8 vCPUs (Intel Xeon).", "NumPy and SciPy, dipolar sum over the spin density: 10 s on 8 vCPUs (Intel Xeon).", "r²SCAN single point with force-theorem magnetic anisotropy, continued from the converged state (18 atoms, 162 k-points, 1,296-point k-mesh for the non-self-consistent bands, spin-polarised): 6.1 min on 8 vCPUs (Intel Xeon).", "Together these used 56 vCPU-minutes."]}}